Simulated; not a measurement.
{"material": "amorphous B₂O₃ on Ge", "family": "amorphous insulators on silicon, germanium and other cubic channels", "design": {"channel": "Ge", "host": "B", "guest": null, "share": 0.1, "nitrogen": 0}, "what": "one periodic stack of amorphous B₂O₃ and Ge(001), with two interfaces", "formula": "B64Ge88O112", "method": "A stack is periodic, with two abrupt interfaces on Ge(001), and has no native oxide, interlayer, hydrogen or fixed charge. The insulator has just enough extra anions to take the electrons of the faces' cut bonds. The insulator was melted and quenched between the faces by the learned potential PET-MAD, with every mass set to 25 u, under restraints that keep the channel whole, its back bonds free of anions, the anions apart and the film unpolarised. Then r²SCAN relaxed it for up to about eight steps at one k-point, with the channel's inner planes held, and lined up the two sides by the potentials at their atoms. The insulator's edges are medians over 6 cells of the glass alone, which PET-MAD quenched and r²SCAN relaxed. They are from PBE0 with 1/ε∞ of exact exchange, in one snapshot of PET-MAD's zero-point and 300 K vibrations. The channel's edges are HSE06's at r²SCAN's lattice, with the valence edge raised as spin–orbit coupling raises r²SCAN's. The code is our DFT code, but for the channel's lattice and spin–orbit shift and the glass's ε∞, which are VASP's.", "check_against_measurements": {"summary": "This method failed its check, against internal photoemission from one group on 12 channels and photoemission from seven groups on silicon. Between channels, a change in the insulator's conduction edge over the channel's valence edge was 0.68 eV off (root mean square), where 0.5 was allowed and predicting no change gives 0.70. A change of insulator was 0.69 eV off for electrons, against 0.64, and 0.87 for holes, against 0.92. Without silica, both were about twice as far off as predicting no change. Against internal photoemission, the conduction edges of insulators other than silica lay 0.5 eV too low on silicon, on average, and 0.5 eV too high on germanium. Barriers for holes were 0.7 eV too high on average, and Al₂O₃'s and HfO₂'s on silicon 0.9 to 2.3 eV too high. Nine of the alloy channels weren't compared, SiGe among them. The channel's gap, which the barrier for electrons subtracts, is unchecked, as are the density, the permittivity and the bonds.", "properties": {}}, "caveats": ["The potential feels no long-range field, and it sets where the ions near the interface end up, and so the interface's dipole. Melting eight pairs again in r²SCAN moved their mean barriers by up to 0.7 eV, and the standard errors leave that out.", "A stack has a gap if r²SCAN gives it over 0.3 eV at its one k-point. The others are averaged in, and the mean is unsound if they are the majority.", "By our own rule, a cell is partly crystallised if its cations' strongest Bragg peak is over half a perfect crystal's. Glassy ones have 0.15 to 0.4 of it, and some lie between.", "The hybrid's gaps of these glasses can miss those of real films by about 2 eV either way. Silica's is 9.9 eV against a measured 8.9 (Afanas'ev and Stesmans, 2000)."], "this_stack": {"electron_barrier_ev": 5.911, "hole_barrier_ev": 3.855, "r2scan_gap_at_one_k_point_ev": 1.02}, "mean_of_all_stacks": {"electron_barrier_ev": 5.147, "hole_barrier_ev": 4.619, "percent_with_a_gap": 80.0}, "partly_crystallised": false, "strongest_bragg_peak_of_the_cations": 0.196, "mean_atom_of_the_channel_faces": {"bonds_to_insulator_anions": 2.0, "bonds_to_insulator_cations": 0.0, "bonds_along_the_face": 0.125, "share_with_under_four_bonds": 0.0}, "largest_force_left_ev_angstrom": 0.132, "quench_ps": 13.8, "structure_from_learned_potential": {"lattice_angstrom": [[11.361, 0.0, 0.0], [0.0, 11.361, 0.0], [0.0, 0.0, 33.83]], "sites_fractional": [["Ge", 0.9775, 0.9842, 0.4216], ["Ge", 0.2679, 0.2514, 0.4066], ["Ge", 0.0186, 0.5301, 0.4161], ["Ge", 0.2364, 0.7377, 0.4219], ["Ge", 0.4993, 0.9953, 0.4225], ["Ge", 0.7599, 0.2583, 0.4156], ["Ge", 0.4939, 0.472, 0.4232], ["Ge", 0.7659, 0.7699, 0.413], ["Ge", 0.1184, 0.3779, 0.3763], ["Ge", 0.4027, 0.1256, 0.3716], ["Ge", 0.1309, 0.8843, 0.3812], ["Ge", 0.3782, 0.623, 0.3822], ["Ge", 0.6297, 0.3768, 0.3759], ["Ge", 0.8768, 0.1214, 0.3769], ["Ge", 0.6139, 0.8707, 0.3771], ["Ge", 0.8787, 0.6323, 0.3742], ["Ge", 0.9992, 0.2474, 0.3355], ["Ge", 0.2562, 0.0034, 0.3367], ["Ge", 0.0083, 0.7585, 0.336], ["Ge", 0.2525, 0.5011, 0.3371], ["Ge", 0.5109, 0.2592, 0.3321], ["Ge", 0.7443, 0.9988, 0.3366], ["Ge", 0.4967, 0.7432, 0.3364], ["Ge", 0.7531, 0.5039, 0.3356], ["Ge", 0.125, 0.125, 0.2938], ["Ge", 0.375, 0.375, 0.2938], ["Ge", 0.125, 0.625, 0.2938], ["Ge", 0.375, 0.875, 0.2938], ["Ge", 0.625, 0.125, 0.2938], ["Ge", 0.875, 0.375, 0.2938], ["Ge", 0.625, 0.625, 0.2938], ["Ge", 0.875, 0.875, 0.2938], ["Ge", 0.0, 0.0, 0.2519], ["Ge", 0.25, 0.25, 0.2519], ["Ge", 0.0, 0.5, 0.2519], ["Ge", 0.25, 0.75, 0.2519], ["Ge", 0.5, 0.0, 0.2519], ["Ge", 0.75, 0.25, 0.2519], ["Ge", 0.5, 0.5, 0.2519], ["Ge", 0.75, 0.75, 0.2519], ["Ge", 0.125, 0.375, 0.2099], ["Ge", 0.375, 0.125, 0.2099], ["Ge", 0.125, 0.875, 0.2099], ["Ge", 0.375, 0.625, 0.2099], ["Ge", 0.625, 0.375, 0.2099], ["Ge", 0.875, 0.125, 0.2099], ["Ge", 0.625, 0.875, 0.2099], ["Ge", 0.875, 0.625, 0.2099], ["Ge", 0.0, 0.25, 0.1679], ["Ge", 0.25, 0.0, 0.1679], ["Ge", 0.0, 0.75, 0.1679], ["Ge", 0.25, 0.5, 0.1679], ["Ge", 0.5, 0.25, 0.1679], ["Ge", 0.75, 0.0, 0.1679], ["Ge", 0.5, 0.75, 0.1679], ["Ge", 0.75, 0.5, 0.1679], ["Ge", 0.125, 0.125, 0.1259], ["Ge", 0.375, 0.375, 0.1259], ["Ge", 0.125, 0.625, 0.1259], ["Ge", 0.375, 0.875, 0.1259], ["Ge", 0.625, 0.125, 0.1259], ["Ge", 0.875, 0.375, 0.1259], ["Ge", 0.625, 0.625, 0.1259], ["Ge", 0.875, 0.875, 0.1259], ["Ge", 0.0024, 0.9943, 0.0829], ["Ge", 0.253, 0.2509, 0.0832], ["Ge", 0.0024, 0.4966, 0.0823], ["Ge", 0.2543, 0.7516, 0.0831], ["Ge", 0.5004, 0.9946, 0.0838], ["Ge", 0.7579, 0.2458, 0.0839], ["Ge", 0.5009, 0.499, 0.0838], ["Ge", 0.756, 0.7478, 0.0826], ["Ge", 0.1314, 0.3738, 0.0388], ["Ge", 0.3794, 0.1248, 0.043], ["Ge", 0.1213, 0.865, 0.0394], ["Ge", 0.3916, 0.6358, 0.0408], ["Ge", 0.6357, 0.3767, 0.0453], ["Ge", 0.8784, 0.1181, 0.0402], ["Ge", 0.6161, 0.8597, 0.0413], ["Ge", 0.894, 0.6339, 0.0391], ["Ge", 0.0248, 0.2236, 0.9977], ["Ge", 0.2355, 0.0183, 0.0019], ["Ge", 0.0765, 0.6809, 0.9901], ["Ge", 0.2393, 0.5314, 0.0023], ["Ge", 0.5336, 0.2296, 0.0053], ["Ge", 0.7242, 0.009, 0.0023], ["Ge", 0.5433, 0.709, 0.9821], ["Ge", 0.7515, 0.51, 0.0028], ["O", 0.427, 0.8226, 0.5623], ["O", 0.9716, 0.8099, 0.5506], ["O", 0.5542, 0.0241, 0.7739], ["O", 0.3931, 0.1698, 0.4794], ["O", 0.483, 0.342, 0.7232], ["B", 0.2936, 0.8725, 0.8141], ["O", 0.2569, 0.058, 0.9013], ["O", 0.2342, 0.7916, 0.5387], ["O", 0.7164, 0.4919, 0.5876], ["B", 0.4562, 0.2141, 0.8621], ["O", 0.9766, 0.2875, 0.4859], ["B", 0.0689, 0.9106, 0.7429], ["O", 0.1272, 0.695, 0.8994], ["O", 0.299, 0.4981, 0.9541], ["B", 0.7702, 0.0548, 0.7277], ["O", 0.1948, 0.935, 0.8214], ["O", 0.0729, 0.0012, 0.8707], ["O", 0.2198, 0.1411, 0.4417], ["B", 0.0254, 0.1376, 0.5532], ["B", 0.6576, 0.2392, 0.877], ["B", 0.6906, 0.082, 0.4684], ["B", 0.3244, 0.6504, 0.8288], ["O", 0.17, 0.1778, 0.8531], ["O", 0.3721, 0.2014, 0.8343], ["B", 0.6952, 0.7146, 0.7084], ["B", 0.1981, 0.6373, 0.604], ["O", 0.8434, 0.3711, 0.4386], ["B", 0.7262, 0.3976, 0.6144], ["O", 0.6282, 0.2781, 0.9143], ["O", 0.8749, 0.8695, 0.4279], ["B", 0.085, 0.9293, 0.8384], ["O", 0.7304, 0.5675, 0.5064], ["B", 0.004, 0.1213, 0.7624], ["O", 0.2745, 0.7567, 0.4717], ["B", 0.0476, 0.7872, 0.6332], ["B", 0.6692, 0.0276, 0.6615], ["O", 0.0668, 0.0211, 0.7572], ["O", 0.1136, 0.7195, 0.6092], ["O", 0.9956, 0.0304, 0.4711], ["O", 0.2275, 0.3482, 0.8212], ["O", 0.078, 0.8164, 0.6703], ["O", 0.0247, 0.2863, 0.6439], ["B", 0.2987, 0.4408, 0.8124], ["B", 0.2636, 0.3845, 0.6932], ["B", 0.5253, 0.8277, 0.5855], ["B", 0.4714, 0.5418, 0.8685], ["O", 0.0001, 0.8627, 0.8214], ["O", 0.3598, 0.4488, 0.6796], ["O", 0.9278, 0.6793, 0.8833], ["O", 0.3798, 0.3618, 0.5082], ["O", 0.4778, 0.3022, 0.9636], ["B", 0.4695, 0.4187, 0.691], ["O", 0.8757, 0.7137, 0.4966], ["B", 0.3789, 0.7265, 0.6947], ["O", 0.8301, 0.411, 0.973], ["O", 0.7563, 0.3956, 0.6527], ["B", 0.7721, 0.6642, 0.487], ["O", 0.8157, 0.8299, 0.8546], ["B", 0.1736, 0.8037, 0.6945], ["O", 0.033, 0.1527, 0.5915], ["B", 0.5293, 0.1369, 0.7638], ["O", 0.2446, 0.4593, 0.5492], ["O", 0.8045, 0.7493, 0.7189], ["B", 0.5215, 0.4365, 0.8067], ["B", 0.0884, 0.2748, 0.5027], ["B", 0.8703, 0.7928, 0.7499], ["O", 0.2885, 0.7532, 0.8137], ["O", 0.7778, 0.9392, 0.9586], ["O", 0.1482, 0.6099, 0.422], ["O", 0.6102, 0.4114, 0.7817], ["O", 0.8197, 0.026, 0.7583], ["O", 0.6003, 0.8272, 0.9534], ["O", 0.6304, 0.1229, 0.9845], ["O", 0.3602, 0.983, 0.4487], ["O", 0.9855, 0.1662, 0.7998], ["O", 0.1747, 0.8671, 0.7287], ["O", 0.4211, 0.6416, 0.8528], ["O", 0.6897, 0.3048, 0.5893], ["B", 0.9612, 0.3107, 0.7354], ["B", 0.3243, 0.761, 0.5642], ["O", 0.9697, 0.3834, 0.7039], ["O", 0.9311, 0.0784, 0.5361], ["B", 0.9349, 0.3807, 0.4651], ["O", 0.6203, 0.2126, 0.7596], ["O", 0.4153, 0.1658, 0.7523], ["O", 0.9723, 0.2724, 0.9513], ["O", 0.9429, 0.8322, 0.6193], ["O", 0.1913, 0.1558, 0.6372], ["B", 0.8379, 0.7603, 0.8861], ["O", 0.6741, 0.1944, 0.4533], ["O", 0.5503, 0.0124, 0.6642], ["B", 0.1927, 0.4291, 0.5855], ["O", 0.1326, 0.1208, 0.9813], ["O", 0.6456, 0.5922, 0.9757], ["B", 0.7052, 0.9307, 0.5969], ["B", 0.5118, 0.2797, 0.9257], ["O", 0.28, 0.2955, 0.7209], ["B", 0.1684, 0.0772, 0.8749], ["O", 0.3066, 0.671, 0.5899], ["B", 0.6774, 0.4042, 0.6831], ["O", 0.5662, 0.4947, 0.4678], ["B", 0.3211, 0.0938, 0.4584], ["O", 0.2598, 0.5515, 0.8194], ["O", 0.3399, 0.0009, 0.6493], ["B", 0.3894, 0.2668, 0.7335], ["B", 0.4445, 0.0604, 0.656], ["O", 0.5462, 0.8216, 0.779], ["O", 0.3903, 0.9398, 0.8061], ["O", 0.4082, 0.1773, 0.652], ["O", 0.7904, 0.047, 0.4862], ["B", 0.8854, 0.8266, 0.8213], ["O", 0.4249, 0.6673, 0.9508], ["O", 0.45, 0.507, 0.9062], ["O", 0.076, 0.758, 0.4927], ["B", 0.2801, 0.9596, 0.923], ["B", 0.954, 0.2817, 0.8048], ["O", 0.1779, 0.3507, 0.4926], ["O", 0.7712, 0.7676, 0.9192], ["O", 0.5663, 0.7388, 0.6089], ["O", 0.458, 0.7028, 0.6658], ["B", 0.8623, 0.3172, 0.8702], ["O", 0.5429, 0.4723, 0.8452], ["O", 0.7886, 0.8763, 0.5746], ["O", 0.9885, 0.4882, 0.4654], ["O", 0.7345, 0.9912, 0.6307], ["O", 0.3858, 0.3406, 0.4381], ["B", 0.6213, 0.3328, 0.75], ["B", 0.4937, 0.9279, 0.7868], ["B", 0.7158, 0.8457, 0.9431], ["O", 0.5912, 0.9286, 0.5831], ["O", 0.1093, 0.1854, 0.5272], ["B", 0.522, 0.7471, 0.749], ["O", 0.1589, 0.4083, 0.6784], ["O", 0.9751, 0.8381, 0.7397], ["O", 0.3194, 0.9701, 0.961], ["O", 0.263, 0.8517, 0.9051], ["O", 0.4065, 0.4233, 0.7943], ["O", 0.5717, 0.1937, 0.8525], ["O", 0.1646, 0.7852, 0.962], ["B", 0.2578, 0.2414, 0.837], ["B", 0.8884, 0.3566, 0.9428], ["B", 0.0135, 0.6657, 0.9111], ["O", 0.6706, 0.7192, 0.6683], ["B", 0.3881, 0.2895, 0.4771], ["O", 0.9388, 0.3534, 0.7726], ["B", 0.9008, 0.8387, 0.5822], ["O", 0.5687, 0.4532, 0.6726], ["B", 0.2962, 0.1189, 0.6447], ["B", 0.973, 0.7602, 0.5146], ["O", 0.4105, 0.7468, 0.7331], ["B", 0.1053, 0.2315, 0.6164], ["B", 0.3916, 0.5585, 0.9376], ["O", 0.9433, 0.3308, 0.8416], ["B", 0.2651, 0.3895, 0.5185], ["O", 0.6021, 0.0025, 0.4619], ["O", 0.7006, 0.3644, 0.7197], ["B", 0.5648, 0.7184, 0.6489], ["O", 0.9857, 0.1928, 0.73], ["O", 0.63, 0.3999, 0.5266], ["O", 0.7682, 0.244, 0.8626], ["O", 0.6095, 0.6775, 0.7341], ["B", 0.6754, 0.3998, 0.5637], ["O", 0.1694, 0.3163, 0.5919], ["O", 0.4258, 0.254, 0.8988], ["O", 0.9857, 0.6348, 0.949], ["O", 0.2641, 0.7321, 0.6831], ["B", 0.1938, 0.7692, 0.5023], ["B", 0.1876, 0.7737, 0.9225], ["O", 0.8685, 0.382, 0.9043], ["B", 0.641, 0.4899, 0.4999], ["O", 0.8349, 0.7807, 0.7882], ["B", 0.0496, 0.3548, 0.6746], ["B", 0.9063, 0.0548, 0.4979], ["O", 0.7066, 0.7032, 0.4553], ["O", 0.1676, 0.5228, 0.6091], ["O", 0.7272, 0.0788, 0.6931]]}, "structure_after_r2scan": {"lattice_angstrom": [[11.361, 0.0, 0.0], [0.0, 11.361, 0.0], [0.0, 0.0, 33.83]], "sites_fractional": [["Ge", 0.9696, 0.9812, 0.423], ["Ge", 0.2598, 0.2583, 0.4076], ["Ge", 0.0172, 0.5293, 0.4167], ["Ge", 0.232, 0.736, 0.4215], ["Ge", 0.487, 0.0003, 0.4233], ["Ge", 0.7549, 0.2627, 0.4148], ["Ge", 0.4861, 0.4724, 0.4224], ["Ge", 0.7575, 0.7709, 0.4145], ["Ge", 0.1128, 0.3795, 0.3756], ["Ge", 0.3943, 0.1318, 0.373], ["Ge", 0.1252, 0.8837, 0.3827], ["Ge", 0.3757, 0.6249, 0.3823], ["Ge", 0.6254, 0.3806, 0.3758], ["Ge", 0.8738, 0.1221, 0.3784], ["Ge", 0.6068, 0.8731, 0.3782], ["Ge", 0.875, 0.6348, 0.3762], ["Ge", 0.9967, 0.245, 0.3352], ["Ge", 0.253, 0.0019, 0.3373], ["Ge", 0.0062, 0.7575, 0.3362], ["Ge", 0.2517, 0.501, 0.3368], ["Ge", 0.5091, 0.2579, 0.3322], ["Ge", 0.7425, 0.9988, 0.337], ["Ge", 0.496, 0.7429, 0.3357], ["Ge", 0.7531, 0.5055, 0.3354], ["Ge", 0.125, 0.125, 0.2938], ["Ge", 0.375, 0.375, 0.2938], ["Ge", 0.125, 0.625, 0.2938], ["Ge", 0.375, 0.875, 0.2938], ["Ge", 0.625, 0.125, 0.2938], ["Ge", 0.875, 0.375, 0.2938], ["Ge", 0.625, 0.625, 0.2938], ["Ge", 0.875, 0.875, 0.2938], ["Ge", 0.0, 0.0, 0.2519], ["Ge", 0.25, 0.25, 0.2519], ["Ge", 0.0, 0.5, 0.2519], ["Ge", 0.25, 0.75, 0.2519], ["Ge", 0.5, 0.0, 0.2519], ["Ge", 0.75, 0.25, 0.2519], ["Ge", 0.5, 0.5, 0.2519], ["Ge", 0.75, 0.75, 0.2519], ["Ge", 0.125, 0.375, 0.2099], ["Ge", 0.375, 0.125, 0.2099], ["Ge", 0.125, 0.875, 0.2099], ["Ge", 0.375, 0.625, 0.2099], ["Ge", 0.625, 0.375, 0.2099], ["Ge", 0.875, 0.125, 0.2099], ["Ge", 0.625, 0.875, 0.2099], ["Ge", 0.875, 0.625, 0.2099], ["Ge", 0.0, 0.25, 0.1679], ["Ge", 0.25, 0.0, 0.1679], ["Ge", 0.0, 0.75, 0.1679], ["Ge", 0.25, 0.5, 0.1679], ["Ge", 0.5, 0.25, 0.1679], ["Ge", 0.75, 0.0, 0.1679], ["Ge", 0.5, 0.75, 0.1679], ["Ge", 0.75, 0.5, 0.1679], ["Ge", 0.125, 0.125, 0.1259], ["Ge", 0.375, 0.375, 0.1259], ["Ge", 0.125, 0.625, 0.1259], ["Ge", 0.375, 0.875, 0.1259], ["Ge", 0.625, 0.125, 0.1259], ["Ge", 0.875, 0.375, 0.1259], ["Ge", 0.625, 0.625, 0.1259], ["Ge", 0.875, 0.875, 0.1259], ["Ge", 0.0014, 0.9965, 0.0831], ["Ge", 0.249, 0.254, 0.0828], ["Ge", 0.9994, 0.498, 0.0828], ["Ge", 0.2515, 0.7571, 0.0838], ["Ge", 0.4912, 0.9996, 0.0841], ["Ge", 0.7541, 0.249, 0.0853], ["Ge", 0.4988, 0.4983, 0.0852], ["Ge", 0.7552, 0.7461, 0.0833], ["Ge", 0.1313, 0.3838, 0.0378], ["Ge", 0.3713, 0.1248, 0.0421], ["Ge", 0.1198, 0.8682, 0.0397], ["Ge", 0.3793, 0.6269, 0.0433], ["Ge", 0.6282, 0.3747, 0.0464], ["Ge", 0.8857, 0.135, 0.042], ["Ge", 0.6359, 0.8875, 0.0448], ["Ge", 0.884, 0.6299, 0.0401], ["Ge", 0.0241, 0.2363, 0.9979], ["Ge", 0.2283, 0.0191, 0.0011], ["Ge", 0.0471, 0.7004, 0.9936], ["Ge", 0.2176, 0.5522, 0.0005], ["Ge", 0.5194, 0.2361, 0.0069], ["Ge", 0.7302, 0.0379, 0.0054], ["Ge", 0.5188, 0.6737, 0.9889], ["Ge", 0.7451, 0.5029, 0.0056], ["O", 0.3856, 0.7696, 0.5585], ["O", 0.9591, 0.8163, 0.5445], ["O", 0.4854, 0.0028, 0.7864], ["O", 0.3817, 0.181, 0.481], ["O", 0.4298, 0.2986, 0.7203], ["B", 0.2132, 0.8666, 0.8197], ["O", 0.1932, 0.0662, 0.9041], ["O", 0.1933, 0.7197, 0.5372], ["O", 0.7273, 0.4464, 0.5856], ["B", 0.3918, 0.2262, 0.8673], ["O", 0.9638, 0.287, 0.49], ["B", 0.0094, 0.9251, 0.7462], ["O", 0.0606, 0.7168, 0.8999], ["O", 0.2749, 0.5262, 0.9518], ["B", 0.7111, 0.0571, 0.7065], ["O", 0.1173, 0.9331, 0.8276], ["O", 0.0038, 0.0122, 0.8769], ["O", 0.21, 0.1525, 0.4436], ["B", 0.9901, 0.1357, 0.5559], ["B", 0.597, 0.2463, 0.8785], ["B", 0.6767, 0.0882, 0.4644], ["B", 0.2423, 0.6434, 0.8203], ["O", 0.1018, 0.1853, 0.8561], ["O", 0.3055, 0.2145, 0.8406], ["B", 0.6386, 0.7382, 0.711], ["B", 0.1375, 0.6312, 0.6106], ["O", 0.8334, 0.3707, 0.442], ["B", 0.6908, 0.3643, 0.6144], ["O", 0.5739, 0.2857, 0.9164], ["O", 0.8625, 0.8716, 0.4316], ["B", 0.0086, 0.9373, 0.8448], ["O", 0.715, 0.5602, 0.5072], ["B", 0.9453, 0.1372, 0.7656], ["O", 0.2633, 0.7563, 0.472], ["B", 0.0055, 0.8084, 0.6328], ["B", 0.6041, 0.0122, 0.6431], ["O", 0.9975, 0.0309, 0.7639], ["O", 0.0481, 0.7044, 0.6197], ["O", 0.9879, 0.0294, 0.4724], ["O", 0.1585, 0.3492, 0.8197], ["O", 0.0353, 0.8584, 0.6677], ["O", 0.9669, 0.294, 0.6455], ["B", 0.2296, 0.433, 0.8032], ["B", 0.2109, 0.3583, 0.6941], ["B", 0.4856, 0.7824, 0.5806], ["B", 0.403, 0.5425, 0.8603], ["O", 0.9173, 0.8744, 0.831], ["O", 0.3093, 0.4151, 0.6788], ["O", 0.856, 0.6974, 0.8933], ["O", 0.3642, 0.3726, 0.5102], ["O", 0.4388, 0.3073, 0.969], ["B", 0.4179, 0.3801, 0.6893], ["O", 0.864, 0.6982, 0.4955], ["B", 0.3297, 0.7549, 0.6949], ["O", 0.8351, 0.404, 0.979], ["O", 0.7078, 0.3612, 0.6533], ["B", 0.7573, 0.6548, 0.4866], ["O", 0.7302, 0.824, 0.8585], ["B", 0.1237, 0.838, 0.6945], ["O", 0.9792, 0.1578, 0.5938], ["B", 0.4659, 0.1101, 0.7699], ["O", 0.2418, 0.4416, 0.5613], ["O", 0.7451, 0.7837, 0.7202], ["B", 0.4503, 0.4227, 0.7989], ["B", 0.0715, 0.2714, 0.5095], ["B", 0.8078, 0.8221, 0.7526], ["O", 0.1988, 0.7501, 0.8114], ["O", 0.7574, 0.9415, 0.9644], ["O", 0.1506, 0.6034, 0.4223], ["O", 0.5421, 0.389, 0.7767], ["O", 0.7669, 0.0352, 0.7364], ["O", 0.6014, 0.817, 0.9892], ["O", 0.6218, 0.1341, 0.9858], ["O", 0.3493, 0.9929, 0.4504], ["O", 0.9087, 0.1794, 0.802], ["O", 0.1166, 0.894, 0.73], ["O", 0.3291, 0.6301, 0.8483], ["O", 0.6228, 0.2888, 0.5899], ["B", 0.9065, 0.3265, 0.7375], ["B", 0.279, 0.7196, 0.5661], ["O", 0.9107, 0.3954, 0.705], ["O", 0.9031, 0.0741, 0.5356], ["B", 0.9288, 0.3783, 0.467], ["O", 0.5579, 0.1829, 0.7637], ["O", 0.353, 0.1382, 0.7565], ["O", 0.9621, 0.2664, 0.9508], ["O", 0.9177, 0.8622, 0.6113], ["O", 0.1262, 0.1541, 0.6441], ["B", 0.7602, 0.7693, 0.8922], ["O", 0.6507, 0.1947, 0.4465], ["O", 0.4861, 0.9937, 0.6402], ["B", 0.158, 0.42, 0.5912], ["O", 0.1222, 0.123, 0.9851], ["O", 0.6324, 0.5744, 0.9773], ["B", 0.6685, 0.8978, 0.5843], ["B", 0.4602, 0.2878, 0.9297], ["O", 0.2245, 0.2653, 0.7204], ["B", 0.1017, 0.0856, 0.8785], ["O", 0.2482, 0.6731, 0.6012], ["B", 0.6254, 0.3653, 0.6827], ["O", 0.5532, 0.4906, 0.4679], ["B", 0.3114, 0.1039, 0.46], ["O", 0.1921, 0.5468, 0.8031], ["O", 0.2715, 0.9911, 0.6425], ["B", 0.332, 0.2327, 0.7334], ["B", 0.3803, 0.0464, 0.6437], ["O", 0.4625, 0.7992, 0.7915], ["O", 0.3169, 0.928, 0.8189], ["O", 0.3478, 0.1641, 0.6472], ["O", 0.7831, 0.0659, 0.4795], ["B", 0.8035, 0.8416, 0.8259], ["O", 0.4271, 0.6747, 0.9475], ["O", 0.4132, 0.5232, 0.9], ["O", 0.0584, 0.757, 0.4862], ["B", 0.2349, 0.9667, 0.9213], ["B", 0.8855, 0.297, 0.8062], ["O", 0.162, 0.3478, 0.5031], ["O", 0.6882, 0.7813, 0.9257], ["O", 0.5168, 0.7093, 0.6108], ["O", 0.4026, 0.7029, 0.6682], ["B", 0.8037, 0.316, 0.8727], ["O", 0.4682, 0.4727, 0.8358], ["O", 0.7638, 0.8577, 0.5639], ["O", 0.99, 0.4817, 0.4655], ["O", 0.6825, 0.9684, 0.6171], ["O", 0.3727, 0.3507, 0.4395], ["B", 0.5581, 0.2982, 0.7485], ["B", 0.419, 0.91, 0.799], ["B", 0.6857, 0.8479, 0.958], ["O", 0.5599, 0.8707, 0.5695], ["O", 0.0843, 0.1782, 0.5332], ["B", 0.4657, 0.7638, 0.7532], ["O", 0.106, 0.3989, 0.6843], ["O", 0.9239, 0.8417, 0.7461], ["O", 0.2958, 0.9733, 0.9565], ["O", 0.2144, 0.8593, 0.9029], ["O", 0.3361, 0.4043, 0.7864], ["O", 0.5057, 0.2039, 0.856], ["O", 0.1156, 0.8075, 0.9607], ["B", 0.1896, 0.2483, 0.8394], ["B", 0.8702, 0.3446, 0.9455], ["B", 0.9532, 0.6858, 0.9165], ["O", 0.613, 0.7329, 0.6713], ["B", 0.3751, 0.3011, 0.479], ["O", 0.8757, 0.3698, 0.7742], ["B", 0.8801, 0.8455, 0.5739], ["O", 0.5185, 0.4181, 0.6724], ["B", 0.2318, 0.1109, 0.6442], ["B", 0.9581, 0.7576, 0.5098], ["O", 0.3692, 0.795, 0.7308], ["B", 0.0496, 0.2328, 0.6204], ["B", 0.3699, 0.5758, 0.9331], ["O", 0.878, 0.3452, 0.8435], ["B", 0.2536, 0.3858, 0.527], ["O", 0.5918, 0.0034, 0.4622], ["O", 0.6447, 0.3193, 0.7188], ["B", 0.5099, 0.7137, 0.6512], ["O", 0.9445, 0.2116, 0.7338], ["O", 0.6141, 0.3876, 0.5249], ["O", 0.7065, 0.2495, 0.8633], ["O", 0.5591, 0.7018, 0.739], ["B", 0.6536, 0.3757, 0.5626], ["O", 0.1273, 0.3092, 0.5973], ["O", 0.3677, 0.2652, 0.9051], ["O", 0.9435, 0.6508, 0.955], ["O", 0.2148, 0.7649, 0.6846], ["B", 0.1732, 0.7464, 0.4992], ["B", 0.1317, 0.7909, 0.9209], ["O", 0.8187, 0.3601, 0.9103], ["B", 0.6281, 0.481, 0.4997], ["O", 0.7567, 0.822, 0.7896], ["B", 0.9929, 0.359, 0.677], ["B", 0.8927, 0.0581, 0.4961], ["O", 0.6933, 0.6979, 0.4552], ["O", 0.1114, 0.5145, 0.6104], ["O", 0.6444, 0.0747, 0.6758]]}, "definitions": "The barrier for holes is the channel's valence edge less the insulator's, and that for electrons is the insulator's conduction edge less the channel's. By our own rule, the glass's valence edge passes over one filled level for every 20 anions, which in oxides usually puts it 0.2 to 0.7 eV under the highest, and with nitrogen can put it further. Its conduction edge passes over up to as many empty levels that are spread over fewer than ten atoms.", "run_times": ["r²SCAN and HSE06 on the channel's crystal in our DFT code (8 atoms): 44 s on 16 vCPUs (Intel Xeon).", "melt, quench and vibrations of the glass with PET-MAD, 6 runs (130 atoms): 1,594 to 1,760 s each on 4 vCPUs (Intel Xeon).", "r²SCAN relaxation of the glass in our DFT code, 6 runs (130 atoms): 505 to 1,236 s each on 16 vCPUs (AMD EPYC, Intel Xeon).", "levels of the glass in our DFT code, once with HSE06 and twice with dielectric-dependent PBE0, 6 runs (130 atoms): 222 to 370 s each on 16 vCPUs (AMD EPYC, Intel Xeon).", "melt and quench of the insulator on the channel with PET-MAD, 10 runs (264 atoms): 1,296 to 1,881 s each on 16 vCPUs (AMD EPYC).", "r²SCAN relaxation of the stack in our DFT code, 10 runs (264 atoms): 231 to 494 s each on 16 vCPUs (AMD EPYC, Intel Xeon)."]}